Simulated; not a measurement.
{"formula": "LaAcS3", "space_group": "Pnma", "property": "Bader charges", "method": {"name": "r²SCAN+rVV10, with Bader's analysis of the density", "program": "our DFT code", "known_error": "In our tests on over 100 crystals, our DFT code's and VASP's mean charges of an element differed by 0.01 e in the median, and by about 0.3 e at most, in perchlorates, where our DFT code's match a calculation with all the electrons."}, "notes": ["A Bader charge is not an oxidation state: in a salt it's usually smaller, and in an alloy it also counts how the atoms share the space.", "Our own script averages the atoms' charges, and gives any maximum of the density on a bond between two like atoms of a non-metal or metalloid to those atoms.", "The values leave out spin–orbit coupling.", "The remaining notes are on the crystal's structure and ground state.", "The gap in r²SCAN+rVV10 is typically 20 to 30% too narrow, by our tests."], "values": {"mean_charges_e": {"La": 1.92, "Ac": 2.06, "S": -1.33}, "mean_basin_volumes_Å3": {"La": 21.0, "Ac": 23.7, "S": 29.0}}, "structure": {"cell": {"a": 7.695, "b": 4.25, "c": 16.083}, "sites": [["La", "4c", 0.2332, 0.25, 0.0446], ["Ac", "4c", 0.3537, 0.25, 0.7989], ["S", "4c", 0.1296, 0.25, 0.4383], ["S", "4c", 0.3536, 0.25, 0.2171], ["S", "4c", 0.4875, 0.25, 0.6073]], "relaxed_in": "r²SCAN+rVV10", "starting_structure": "a calculated one from the Alexandria database"}, "ground_state": {"method": "r²SCAN+rVV10", "program": "our DFT code", "energy_above_hull_meV_per_atom": 0, "magnetic_order": "none"}, "run_times": {"this_property": ["Our DFT code, r²SCAN+rVV10 single point with Bader charges (20 atoms, 80 k-points): 18 s on 16 vCPUs (Intel Xeon)."]}}